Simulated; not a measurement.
{"series": "Selective deposition: a molecule's loss from a layer of BuNH₂ [butylamine] on each surface, by heat", "what_changes": "the surface", "about": "These values are gathered from the members' own records, and the series may have further members that aren't given here. A pair of members is compared in the methods that have both. The methods disagree on it if two put it in opposite orders, each by more than any stated margin, and it's otherwise too close to tell if one is within that margin. Signs are counted likewise. A percentage is null where the mean size is within the margin. Agreement between methods doesn't show that they're right.", "quantities": [{"quantity": "the energy of the fastest reaction's top, from the reactants, in eV", "methods_and_checks": ["Each member is the first loss from one small, full layer, of a molecule from its better-held half (or of the nearest pairs, for a disulfide). A molecule's going back as it came is left out of the losses by heat. Which sorts were searched depends on what lies near those molecules, such as a proton of the face's, so a difference between members may be their packings' doing. A lower path, or another reaction altogether, may exist. Plane-wave PAW DFT on slabs in the DFT code. Learned potentials proposed the structures, r²SCAN+rVV10 converged them, and any other method is a single point on those. Energies have no zero-point terms. The fastest of the searched reactions is taken for each member, by transition-state theory at 250 °C and 10 Pa, so its sort can change along the series. No rate can exceed the gas's collisions with a site. A star marks what is bound to the surface, and an amorphous face is one small patch, whose sites may not be typical. A product can fall back until its by-product leaves, or until a further step uses it up, which is assumed to take a second. An H atom that splits off an arriving molecule on a metal is assumed not to return. This method's transition states missed our check against measurements: r²SCAN+rVV10 put 18 of 19, mostly of small molecules on silicon and metals, lower against the gas than experiments do, and was off by 0.38 eV on average (76% of their mean size, or 3.7 decades in a rate at 250 °C), and rev-vdW-DF2 by 0.30 eV (59%). A second check judged r²SCAN+rVV10's mean errors by pass marks that we fixed beforehand. Its measurements are mostly of small molecules, and its desorptions mostly of weakly bound ones, near 200 K. The 55 free-energy barriers to desorption from metals were 22% off, mostly too high, which passes, but is no better than guessing one value for all (rev-vdW-DF2 was 30% off, mostly too low, and misses). Without Au and Ag r²SCAN+rVV10's error is 32%, which would miss. The 31 on bare oxides and graphite were 18% off, which passes (rev-vdW-DF2 was 29% off, and misses). The 20 prefactors of desorption were 1.5 decades off, mostly too high, which only just passes, but is no better than guessing one value for all. The 16 free-energy barriers to a first reaction on metals were 26% off, mostly too low, which misses (rev-vdW-DF2 was 26% off, mostly too low, and misses). The 14 free-energy barriers to a layer's decomposition on metals were 51% off, mostly too high, which misses, and is no better than guessing one value for all (rev-vdW-DF2 was 50% off, and misses). The worst was four times too high, in a perfect layer that left its fragments no free site, and 3 more layers gave no value. The 10 chances that a precursor reacts at a collision were 4.2 decades off, too high in 8, which misses, and is no better than guessing one value for all (rev-vdW-DF2 was 4.0 decades off, too high in 8, and misses). About half of those references are our estimates from the dose that saturates a face, whereas the calculation is for its best site. The 12 chances that H₂ or CH₄ reacts at a collision with a metal were 1.6 decades off, too high in 12, which passes (rev-vdW-DF2 was 1.0 decades off, too high in 10, and passes). The 43 full layers' densities were 27% off, which misses. On metals the outcome was right for 42 of 43 molecules that react on heating, and 18 of 27 that leave whole, which misses. Another 5 of its slowest cases hadn't ended. No rate was checked for a precursor of Mo, Ru or Hf, on a native oxide, or for any precursor on a layer. These are calculated steps on ideal slabs, and no forecast of whether or where a film grows, even where the methods agree. A rule that we built on such steps called 22 of 50 published cases of selective deposition rightly (44%), where always saying “no selectivity” gets 25."], "members": [{"member": "amorphous Al₂O₃ with 7.2 OH per nm²", "note": "BuNH₂* → BuNH₂. The path rises to its products with no saddle. The layer is crowded, in that its weakest molecule gains 0.3 eV less than a lone one in r²SCAN+rVV10. Any one molecule's loss can relieve that, so a fast loss may only thin the layer."}, {"member": "amorphous HfO₂ with 6.7 OH per nm²", "note": "C₄H₁₀N* + H* → BuNH₂. In r²SCAN+rVV10 its products lie 0.36 eV above that top, which can matter more to its rate.", "r²SCAN+rVV10": 0.71, "rev-vdW-DF2": 0.66, "optB88-vdW": 0.7, "HSE06-D3(BJ)": 0.7, "ωB97M-V": 0.82}, {"member": "amorphous Si₃N₄ with 4.3 NH₂ and 4.3 NH per nm²", "note": "C₄H₁₁N* → C₄H₈ + H₂N* + H*. Another proposed path, which might be lower, came to nothing in DFT. The layer is crowded, in that its weakest molecule gains 0.8 eV less than a lone one in r²SCAN+rVV10. Any one molecule's loss can relieve that, so a fast loss may only thin the layer.", "r²SCAN+rVV10": 1.62, "rev-vdW-DF2": 1.58, "optB88-vdW": 1.61, "HSE06-D3(BJ)": 1.74, "ωB97M-V": 1.71}, {"member": "bare Cu(111)", "note": "C₄H₁₀N* → C₄H₉N + H*. In r²SCAN+rVV10 its products lie 0.41 eV above that top, which can matter more to its rate. Its cell is the wider one. In C₄H₁₀N* → C₄H₉* + HN* nothing was followed to the gas. Its products lie where the path ended, which may be far above their lowest places. So the molecule may decompose nearly as fast as it crosses that top.", "r²SCAN+rVV10": 1.14, "rev-vdW-DF2": 1.11, "optB88-vdW": 1.16}, {"member": "bare Mo(110)", "note": "C₄H₁₀N* → C₄H₉* + HN*. Another reaction is quicker, but mostly turns back (C₄H₁₀N* → C₄H₉N + H*). Its cell is the wider one. The layer is crowded, in that its weakest molecule gains 0.5 eV less than a lone one in r²SCAN+rVV10. Any one molecule's loss can relieve that, so a fast loss may only thin the layer. In C₄H₁₀N* → C₄H₉* + HN* nothing was followed to the gas. Its products were reached by no joined path, and may still lie far above their lowest places. So the molecule may decompose nearly as fast as it crosses that top. The products of C₄H₁₀N* → C₄H₉* + HN* were found at another of the layer's molecules than its top, and are listed with the first one's numbers.", "r²SCAN+rVV10": 1.37, "rev-vdW-DF2": 1.31, "optB88-vdW": 1.34}, {"member": "bare Ru(0001)", "note": "C₄H₁₀N* → C₄H₉N + H*. In r²SCAN+rVV10 its products lie 1.00 eV above that top, which can matter more to its rate. Its cell is the wider one. The layer is crowded, in that its weakest molecule gains 0.6 eV less than a lone one in r²SCAN+rVV10. Any one molecule's loss can relieve that, so a fast loss may only thin the layer. Its molecules also rest on the face by a fully bonded N, O or S. Scissions at that atom weren't searched, so the layer may go far sooner than this.", "r²SCAN+rVV10": 0.69, "rev-vdW-DF2": 0.67, "optB88-vdW": 0.84}, {"member": "bare TiN(100)", "note": "C₄H₁₀N* → C₄H₉N + H*. In r²SCAN+rVV10 its products lie 1.30 eV above that top, which can matter more to its rate. Its cell is the wider one.", "r²SCAN+rVV10": 1.2, "rev-vdW-DF2": 1.07, "optB88-vdW": 1.11}, {"member": "bare W(110)", "note": "C₄H₁₀N* → C₄H₉N + H*. In r²SCAN+rVV10 its products lie 0.82 eV above that top, which can matter more to its rate. Its cell is the wider one. The layer is crowded, in that its weakest molecule gains 0.7 eV less than a lone one in r²SCAN+rVV10. Any one molecule's loss can relieve that, so a fast loss may only thin the layer. In C₄H₁₀N* → C₄H₉* + HN* nothing was followed to the gas. Its products lie where the path ended, which may be far above their lowest places. So the molecule may decompose nearly as fast as it crosses that top.", "r²SCAN+rVV10": 0.97, "rev-vdW-DF2": 0.98, "optB88-vdW": 1.1}], "agreement": {"margin": 0.03, "all methods": {"on_each_member's_sign": {"agree": 7, "disagree": 0}, "on_each_pair's_order": {"agree": 18, "disagree": 1, "too_close_to_tell": 2}}, "rev-vdW-DF2 against r²SCAN+rVV10": {"on_each_member's_sign": {"agree": 7, "disagree": 0}, "on_each_pair's_order": {"agree": 19, "disagree": 1, "too_close_to_tell": 1}, "mean_difference": -0.0457, "mean_absolute_difference_as_percent_of_the_mean_size": 4.4, "mean_absolute_difference_in_changes_between_members_as_percent_of_their_mean_size": 12.0}, "optB88-vdW against r²SCAN+rVV10": {"on_each_member's_sign": {"agree": 7, "disagree": 0}, "on_each_pair's_order": {"agree": 18, "disagree": 1, "too_close_to_tell": 2}, "mean_difference": 0.0229, "mean_absolute_difference_as_percent_of_the_mean_size": 5.7, "mean_absolute_difference_in_changes_between_members_as_percent_of_their_mean_size": 24.7}, "HSE06-D3(BJ) against r²SCAN+rVV10": {"on_each_member's_sign": {"agree": 2, "disagree": 0}, "on_each_pair's_order": {"agree": 1, "disagree": 0}, "mean_difference": 0.055, "mean_absolute_difference_as_percent_of_the_mean_size": 5.6, "mean_absolute_difference_in_changes_between_members_as_percent_of_their_mean_size": 14.3}, "ωB97M-V against r²SCAN+rVV10": {"on_each_member's_sign": {"agree": 2, "disagree": 0}, "on_each_pair's_order": {"agree": 1, "disagree": 0}, "mean_difference": 0.1, "mean_absolute_difference_as_percent_of_the_mean_size": 8.6, "mean_absolute_difference_in_changes_between_members_as_percent_of_their_mean_size": 2.2}}}, {"quantity": "the fastest reaction's effective free-energy barrier G at 250 °C, in eV, such that its rate for a site is (kT/h) exp(−G/kT)", "methods_and_checks": ["Each member is the first loss from one small, full layer, of a molecule from its better-held half (or of the nearest pairs, for a disulfide). A molecule's going back as it came is left out of the losses by heat. Which sorts were searched depends on what lies near those molecules, such as a proton of the face's, so a difference between members may be their packings' doing. A lower path, or another reaction altogether, may exist. Plane-wave PAW DFT on slabs in the DFT code. Learned potentials proposed the structures, r²SCAN+rVV10 converged them, and any other method is a single point on those. Energies have no zero-point terms. The fastest of the searched reactions is taken for each member, by transition-state theory at 250 °C and 10 Pa, so its sort can change along the series. No rate can exceed the gas's collisions with a site. A star marks what is bound to the surface, and an amorphous face is one small patch, whose sites may not be typical. A product can fall back until its by-product leaves, or until a further step uses it up, which is assumed to take a second. An H atom that splits off an arriving molecule on a metal is assumed not to return. This method's transition states missed our check against measurements: r²SCAN+rVV10 put 18 of 19, mostly of small molecules on silicon and metals, lower against the gas than experiments do, and was off by 0.38 eV on average (76% of their mean size, or 3.7 decades in a rate at 250 °C), and rev-vdW-DF2 by 0.30 eV (59%). A second check judged r²SCAN+rVV10's mean errors by pass marks that we fixed beforehand. Its measurements are mostly of small molecules, and its desorptions mostly of weakly bound ones, near 200 K. The 55 free-energy barriers to desorption from metals were 22% off, mostly too high, which passes, but is no better than guessing one value for all (rev-vdW-DF2 was 30% off, mostly too low, and misses). Without Au and Ag r²SCAN+rVV10's error is 32%, which would miss. The 31 on bare oxides and graphite were 18% off, which passes (rev-vdW-DF2 was 29% off, and misses). The 20 prefactors of desorption were 1.5 decades off, mostly too high, which only just passes, but is no better than guessing one value for all. The 16 free-energy barriers to a first reaction on metals were 26% off, mostly too low, which misses (rev-vdW-DF2 was 26% off, mostly too low, and misses). The 14 free-energy barriers to a layer's decomposition on metals were 51% off, mostly too high, which misses, and is no better than guessing one value for all (rev-vdW-DF2 was 50% off, and misses). The worst was four times too high, in a perfect layer that left its fragments no free site, and 3 more layers gave no value. The 10 chances that a precursor reacts at a collision were 4.2 decades off, too high in 8, which misses, and is no better than guessing one value for all (rev-vdW-DF2 was 4.0 decades off, too high in 8, and misses). About half of those references are our estimates from the dose that saturates a face, whereas the calculation is for its best site. The 12 chances that H₂ or CH₄ reacts at a collision with a metal were 1.6 decades off, too high in 12, which passes (rev-vdW-DF2 was 1.0 decades off, too high in 10, and passes). The 43 full layers' densities were 27% off, which misses. On metals the outcome was right for 42 of 43 molecules that react on heating, and 18 of 27 that leave whole, which misses. Another 5 of its slowest cases hadn't ended. No rate was checked for a precursor of Mo, Ru or Hf, on a native oxide, or for any precursor on a layer. These are calculated steps on ideal slabs, and no forecast of whether or where a film grows, even where the methods agree. A rule that we built on such steps called 22 of 50 published cases of selective deposition rightly (44%), where always saying “no selectivity” gets 25."], "members": [{"member": "amorphous Al₂O₃ with 7.2 OH per nm²", "note": "BuNH₂* → BuNH₂. The path rises to its products with no saddle. In r²SCAN+rVV10 that rate is 10^6.2 s⁻¹. The layer is crowded, in that its weakest molecule gains 0.3 eV less than a lone one in r²SCAN+rVV10. Any one molecule's loss can relieve that, so a fast loss may only thin the layer.", "r²SCAN+rVV10": 0.71, "rev-vdW-DF2": 0.52, "optB88-vdW": 0.75, "HSE06-D3(BJ)": 0.69, "ωB97M-V": 0.76}, {"member": "amorphous HfO₂ with 6.7 OH per nm²", "note": "C₄H₁₀N* + H* → BuNH₂. In r²SCAN+rVV10 its products lie 0.36 eV above that top, which can matter more to its rate. In r²SCAN+rVV10 that rate is 10^6.6 s⁻¹.", "r²SCAN+rVV10": 0.67, "rev-vdW-DF2": 0.62, "optB88-vdW": 0.67, "HSE06-D3(BJ)": 0.66, "ωB97M-V": 0.78}, {"member": "amorphous Si₃N₄ with 4.3 NH₂ and 4.3 NH per nm²", "note": "C₄H₁₁N* → C₄H₈ + H₂N* + H*. Another proposed path, which might be lower, came to nothing in DFT. In r²SCAN+rVV10 that rate is 10^-2.3 s⁻¹. The layer is crowded, in that its weakest molecule gains 0.8 eV less than a lone one in r²SCAN+rVV10. Any one molecule's loss can relieve that, so a fast loss may only thin the layer.", "r²SCAN+rVV10": 1.59, "rev-vdW-DF2": 1.55, "optB88-vdW": 1.58, "HSE06-D3(BJ)": 1.71, "ωB97M-V": 1.68}, {"member": "bare Cu(111)", "note": "C₄H₁₀N* → C₄H₉N + H*. In r²SCAN+rVV10 its products lie 0.41 eV above that top, which can matter more to its rate. In r²SCAN+rVV10 that rate is 10^3.7 s⁻¹. Its cell is the wider one. In C₄H₁₀N* → C₄H₉* + HN* nothing was followed to the gas. Its products lie where the path ended, which may be far above their lowest places. So the molecule may decompose nearly as fast as it crosses that top.", "r²SCAN+rVV10": 0.97, "rev-vdW-DF2": 0.94, "optB88-vdW": 0.99}, {"member": "bare Mo(110)", "note": "C₄H₁₀N* → C₄H₉* + HN*. Another reaction is quicker, but mostly turns back (C₄H₁₀N* → C₄H₉N + H*). In r²SCAN+rVV10 that rate is 10^1.2 s⁻¹. Its cell is the wider one. The layer is crowded, in that its weakest molecule gains 0.5 eV less than a lone one in r²SCAN+rVV10. Any one molecule's loss can relieve that, so a fast loss may only thin the layer. In C₄H₁₀N* → C₄H₉* + HN* nothing was followed to the gas. Its products were reached by no joined path, and may still lie far above their lowest places. So the molecule may decompose nearly as fast as it crosses that top. The products of C₄H₁₀N* → C₄H₉* + HN* were found at another of the layer's molecules than its top, and are listed with the first one's numbers.", "r²SCAN+rVV10": 1.22, "rev-vdW-DF2": 1.16, "optB88-vdW": 1.19}, {"member": "bare Ru(0001)", "note": "C₄H₁₀N* → C₄H₉N + H*. In r²SCAN+rVV10 its products lie 1.00 eV above that top, which can matter more to its rate. In r²SCAN+rVV10 that rate is 10^2.8 s⁻¹. Its cell is the wider one. The layer is crowded, in that its weakest molecule gains 0.6 eV less than a lone one in r²SCAN+rVV10. Any one molecule's loss can relieve that, so a fast loss may only thin the layer. Its molecules also rest on the face by a fully bonded N, O or S. Scissions at that atom weren't searched, so the layer may go far sooner than this.", "r²SCAN+rVV10": 1.06, "rev-vdW-DF2": 0.87, "optB88-vdW": 0.88}, {"member": "bare TiN(100)", "note": "C₄H₁₀N* → C₄H₉N + H*. In r²SCAN+rVV10 its products lie 1.30 eV above that top, which can matter more to its rate. In r²SCAN+rVV10 that rate is 10^-3.4 s⁻¹. Its cell is the wider one.", "r²SCAN+rVV10": 1.71, "rev-vdW-DF2": 1.41, "optB88-vdW": 1.67}, {"member": "bare W(110)", "note": "C₄H₁₀N* → C₄H₉N + H*. In r²SCAN+rVV10 its products lie 0.82 eV above that top, which can matter more to its rate. In r²SCAN+rVV10 that rate is 10^4.5 s⁻¹. Its cell is the wider one. The layer is crowded, in that its weakest molecule gains 0.7 eV less than a lone one in r²SCAN+rVV10. Any one molecule's loss can relieve that, so a fast loss may only thin the layer. In C₄H₁₀N* → C₄H₉* + HN* nothing was followed to the gas. Its products lie where the path ended, which may be far above their lowest places. So the molecule may decompose nearly as fast as it crosses that top.", "r²SCAN+rVV10": 0.88, "rev-vdW-DF2": 0.83, "optB88-vdW": 0.96}], "agreement": {"margin": 0.05, "all methods": {"on_each_member's_sign": {"agree": 8, "disagree": 0}, "on_each_pair's_order": {"agree": 23, "disagree": 4, "too_close_to_tell": 1}}, "rev-vdW-DF2 against r²SCAN+rVV10": {"on_each_member's_sign": {"agree": 8, "disagree": 0}, "on_each_pair's_order": {"agree": 24, "disagree": 2, "too_close_to_tell": 2}, "mean_difference": -0.114, "mean_absolute_difference_as_percent_of_the_mean_size": 10.3, "mean_absolute_difference_in_changes_between_members_as_percent_of_their_mean_size": 24.0}, "optB88-vdW against r²SCAN+rVV10": {"on_each_member's_sign": {"agree": 8, "disagree": 0}, "on_each_pair's_order": {"agree": 24, "disagree": 2, "too_close_to_tell": 2}, "mean_difference": -0.015, "mean_absolute_difference_as_percent_of_the_mean_size": 4.5, "mean_absolute_difference_in_changes_between_members_as_percent_of_their_mean_size": 18.6}, "HSE06-D3(BJ) against r²SCAN+rVV10": {"on_each_member's_sign": {"agree": 3, "disagree": 0}, "on_each_pair's_order": {"agree": 2, "disagree": 0, "too_close_to_tell": 1}, "mean_difference": 0.03, "mean_absolute_difference_as_percent_of_the_mean_size": 5.1, "mean_absolute_difference_in_changes_between_members_as_percent_of_their_mean_size": 15.2}, "ωB97M-V against r²SCAN+rVV10": {"on_each_member's_sign": {"agree": 3, "disagree": 0}, "on_each_pair's_order": {"agree": 2, "disagree": 0, "too_close_to_tell": 1}, "mean_difference": 0.0833, "mean_absolute_difference_as_percent_of_the_mean_size": 8.4, "mean_absolute_difference_in_changes_between_members_as_percent_of_their_mean_size": 6.5}}}]}